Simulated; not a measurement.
{"formula": "ZnGa2SeS3", "space_group": "P1", "property": "surface energy and band edges", "of": {"face": "(0 1 0)", "terminations": ["Se, with Zn at 0.65 Å beneath it as cut", "S, with Ga at 0.59 Å and S at 1.13 Å beneath it as cut"]}, "method": {"name": "r²SCAN on a slab", "program": "dft"}, "notes": ["The cut breaks 3.2 Ga–Se (2.40 Å) and 3.2 Zn–S (2.35 Å) bonds per nm², for the two new faces together.", "The slab's two sides differ, so its energy and stress are their means, and any pair of numbers is in the order of the terminations.", "The slab is bare and stoichiometric. A learned potential (PET-OMat) chose its cut.", "The remaining notes are on the crystal's structure and ground state.", "The gap in r²SCAN is typically 20 to 30% too narrow, by our tests."], "caution": "Some of these results are doubtful; see the notes after them.", "structure": {"cell": {"a": 5.367, "b": 5.395, "c": 6.439, "alpha": 113.85, "beta": 113.92, "gamma": 90.7}, "sites": [["Zn", "1a", 0, 0, 0], ["Ga", "1a", 0.5099, 0.4934, 0.0032], ["Ga", "1a", 0.7643, 0.2554, 0.5097], ["Se", "1a", 0.3805, 0.8648, 0.2775], ["S", "1a", 0.1361, 0.1239, 0.7465], ["S", "1a", 0.6237, 0.6164, 0.7463], ["S", "1a", 0.8846, 0.3821, 0.2589]], "relaxed_in": "r²SCAN", "starting_structure": "a calculated one from the Open Quantum Materials Database", "slab": {"atoms": 35, "thickness_A": 24.1, "surface_cell": {"a": 5.37, "b": 6.44, "gamma": 66.1}}}, "values": {"mean_surface_energy_J_per_m2": null, "ionisation_energy_eV": null, "electron_affinity_eV": null}, "ground_state": {"method": "r²SCAN", "program": "dft", "energy_above_hull_meV_per_atom": 4, "magnetic_order": "none"}, "notes_on_the_results": {"notes": ["As cut, the slab has an electric field inside, from a polar cut or from charge that passes between its sides, and it wasn't relaxed. Another termination of this face needn't have one. Such a field tilts a slab's levels, and makes its energy depend on its thickness. So its figures are unreliable, and none is given as a value."], "on_the_method": {"known_error": "None applies, since it gives no value."}}, "run_times": {"this_property": ["The learned potential PET-OMat, first guess at the structure, which DFT may not use (7 atoms): 8 s on 4 vCPUs (AMD EPYC).", "The learned potential PET-OMat, screening and relaxations of candidate slabs, 6 runs (at most 128 atoms): from 44 s (1 face) to 3.7 min (14 faces) on 16 vCPUs (AMD EPYC), summing to 8.1 min.", "r²SCAN single point, 20 runs: from 19 s (42 atoms, 8 k-points, cell with vacuum) to 2.3 min (42 atoms, 81 k-points, cell with vacuum) on 16 vCPUs (AMD EPYC), summing to 18 min.", "r²SCAN single point, 7 runs: from 10 s (7 atoms, 96 k-points) to 27 s (42 atoms, 3 k-points, cell with vacuum) on 4 vCPUs (AMD EPYC), summing to 96 s.", "r²SCAN relaxation in a fixed cell, 2 runs (6 k-points, cell with vacuum, 7 steps): 35 s (42 atoms) and 58 s (63 atoms) on 16 vCPUs (AMD EPYC).", "r²SCAN single point with band energies (63 atoms, 8 k-points, bands at 22 k-points, cell with vacuum): 2.0 min on 16 vCPUs (AMD EPYC).", "r²SCAN single point with band energies, 2 runs (7 atoms, bands at 1 k-point): 8 s (72 k-points) and 8 s (4×4×4 k-mesh) on 4 vCPUs (AMD EPYC).", "HSE06 single point, 2 runs: 13 s (7 atoms, 72 k-points) and 78 s (42 atoms, 3 k-points, cell with vacuum) on 16 vCPUs (AMD EPYC).", "Together these used 8.6 vCPU-hours.", "These runs were for 7 cuts of its faces together."]}}